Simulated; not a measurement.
{"fragment": "Co(CO)4", "formula": "CoC4O4", "covered_by": "Cl*, 8 in the cell, or 6.8 a nm²", "face": "CoSi(100)", "about": "Part of a network of reactions for the thermal atomic layer deposition of CoSi on itself. The slab was cut from the crystal at rev-vdW-DF2's lattice (a = 4.419 Å), and is 7.5 Å thick, with its lowest 50% of atoms held and Co and Si outermost. In rev-vdW-DF2 it had the lowest surface energy, by only 1 to 3%, of 29 endings of 6 low-index faces that aren't polar, each in its smallest cell, at chemical potentials midway between those of the film's equilibria with its two neighbouring solids. In rev-vdW-DF2's tests of this slab with Cl, CO and an adatom, a finer k-mesh than the energies' moved an energy of adsorption by up to 0.008 eV (0.5%), a wider cell (where the site was the same) by 0.005 eV (0.3%), and more held layers by 0.01 eV (0.7%), where the percentages are of those energies' mean size. The clean slab has no moment in rev-vdW-DF2, but r²SCAN+rVV10 has a magnetic state that is 20 meV an atom lower, which isn't used.", "method": "Plane-wave PAW DFT in our DFT code. rev-vdW-DF2 made the structures and vibrations, from starts that learned potentials proposed, and r²SCAN+rVV10, optB88-vdW and RPBE are single points on those structures. optB88-vdW is close kin to rev-vdW-DF2, so their agreement shows little. RPBE has no dispersion, so it binds large fragments too weakly, to the slab and to each other. A star marks what is adsorbed. Energies are electronic, with no zero-point energy unless they say so. PET-MAD ran with D3 dispersion. The slab is Co48Si48, with its lowest 48 atoms held, in a cell of 1.17 nm² by 25 Å, with a dipole correction. Its k-mesh is 2×2 shifted for structures and 3×3 for energies, which are extrapolated from a Gaussian smearing of 0.2 eV. Each energy had a search for lower electronic states. rev-vdW-DF2's also tested for a magnet, and the other methods have spin only where it found one. In a bond or a structure the slab's atoms are marked (s) and the layer's (l), and z is from the slab's highest atom under the layer alone. Atoms count as bonded within 1.22 times the sum of their covalent radii plus 0.1 Å, and hollows of different stacking aren't told apart. Wavenumbers are with the slab held still, so by the reduced mass the stretch of a bond to one of its atoms is too low, by up to about half where that atom is much the lighter. The layer is held still too, so the stretch of a heavy atom's bond to one of its light atoms can be several times too low. The layer's copies are spectators, and whatever the equation names is added to them. Every structure has that same count, which stay whole on the slab but are arranged anew, and its energy is taken against the layer alone, as its own search arranged it, which needn't be the lowest way. What is added can squeeze the spectators into the rest of a small cell, which can cost more than on a wide face at this coverage. Only a metal atom that is added, bare or in a complex, may bond to spectators, and not if one of its ligands is their like. Any other bond to one counts as another species, and so as another step. Whether such a layer would form, or last at a process's temperature, isn't tested here.", "the_layer_alone_in_rev-vdW-DF2": {"copies_by_their_bonds": {"Cl to 1 Co and 1 Si": 4, "Cl to 1 Co": 2, "Cl to 1 Si": 2}}, "known_errors": ["Against 9 binding energies of H, O and small molecules on Ru, Rh and Ir, derived from measurements, the mean absolute error was 0.33 eV (29% of the mean size) in rev-vdW-DF2, 0.49 (43%) in r²SCAN+rVV10, 0.33 (29%) in optB88-vdW and 0.29 (25%) in RPBE. In rev-vdW-DF2, all of them were too strong. RPBE's error is mostly that of NH₃ and two alkanes, which it binds too weakly or not at all. In rev-vdW-DF2, 7 differences between them of over 0.2 eV (0.61 on average) were 25% off, and 100% had the right sign. So rev-vdW-DF2 missed our pass mark (0.2 eV and 25%, with differences under 50% off and 85% right in sign). Trends between faces are barely tested. No measured case had a halogen, a precursor or a large ligand, or was on Mo or a compound.", "In all 26 whole reactions that were checked against tabulated enthalpies (of metal halides, carbonyls and RuO₄), all four methods put the way from the gaseous precursor to the film too far uphill, by a mean 1.6 to 1.9 eV a molecule (47% to 57% of the mean size). Their spread doesn't show this error, and how it's shared among the steps is unknown.", "That check is of clean faces. Among spectators only two values were checked, water's binding among O on Ru and CO's barrier to burning among O on Rh (with 0.44 of a layer, against the measured 0.5), and the mean absolute error was 0.18 eV (20% of the mean size) in rev-vdW-DF2, 0.33 (37%) in r²SCAN+rVV10, 0.18 (21%) in optB88-vdW and 0.27 (30%) in RPBE. These are too few for a pass.", "A lower arrangement may exist. A fragment that is no step's reactant has seldom had such a start.", "Of 161 random states and tops on covered faces, a search twice as long from another seed found one lower by over 0.1 eV for 29 (18%), by 1.12 eV at most, and only a higher one for 25. It found one for 1 of the 2 that had none.", "In 14 random cases with no spin in the narrower cells, VASP's r²SCAN+rVV10 gave the saddles' heights over their two ends within 0.008 eV of this program's on average (1.0% of their mean size), and 0.04 eV at worst."], "search": "The learned potential PET-MAD relaxed 56 starts, and then 48 changes to the lowest. The starts brought the free molecule down onto the layer or into a hole in it, or took its poses from the clean face, so a lower form may lie behind a barrier. Some were set aside, as it broke up (15 starts). Another learned potential relaxed the lowest again. DFT relaxed 8 of the proposed structures.", "reaction": "Co(CO)4(g) → Co(CO)4*", "its_energy_eV": {"covered": {"rev-vdW-DF2": -1.41, "r²SCAN+rVV10": -1.57, "optB88-vdW": -1.43, "RPBE": 1.12, "range": "2.69 eV, 195% of their mean size (0.16 eV without RPBE)", "signs": "differ, but only by RPBE's"}}, "entrance": "PET-MAD pressed the molecule through the layer onto the slab and lifted it off in several ways, and DFT relaxed only the highest point of the lowest one or two, with the height of its centre held and springs that keep its bonds from stretching far, which can raise it. A point whose layer then moved by over 0.8 Å is passed over, so the easiest way in may be lower. It lay 3.2 Å from the slab, and at -0.43 eV against the free molecule in rev-vdW-DF2. So no clear barrier over the gas was seen, but the potential may hide one further in. In rev-vdW-DF2 it takes 0.8 eV/Å to hold it there, so it's on a steep slope, and the top lies elsewhere. The layer moved by up to 0.5 Å in that relaxation, so a point further in may lie higher.", "in_rev-vdW-DF2": {"bonded": "Co to 1 Co and 1 Si; C to 1 Co (×2); O to 1 Si; Co to a spectator's Cl", "bonds_to_the_slab_Å": {"Co1–Si(s)": [2.37], "Co1–Co(s)": [2.6], "C4–Co(s)": [1.82], "C8–Co(s)": [1.84], "O9–Si(s)": [1.79]}, "own_bonds_Å": {"Co1–C2": 1.83, "C2–O3": 1.14, "Co1–C4": 2.07, "C4–O5": 1.17, "Co1–C6": 1.82, "C6–O7": 1.14, "Co1–C8": 1.93, "C8–O9": 1.26}, "bader_charge_e": -0.71, "bader_charges_e": {"Co1": 0.6, "C2": 1.0, "O3": -1.08, "C4": 0.77, "O5": -1.09, "C6": 1.05, "O7": -1.08, "C8": 0.44, "O9": -1.32}, "work_function_eV": {"the_layer_alone": 6.11, "with_it": 5.73}, "to_the_nearest_spectators_Å": ["Co1–Cl(l) 2.33", "O9–Cl(l) 2.79", "O9–Cl(l) 2.82"], "structure_Å": "Co1 0.00 0.00 1.78; C2 -1.21 -1.03 2.69; O3 -1.92 -1.64 3.35; C4 -1.43 1.49 1.63; O5 -1.92 2.02 2.55; C6 0.59 0.83 3.29; O7 0.98 1.33 4.25; C8 1.30 0.94 0.71; O9 2.13 1.69 1.30; Si(s) -0.40 -1.11 -0.27; Co(s) -1.25 1.20 -0.16; Co(s) 1.12 0.51 -1.07; Si(s) 3.37 2.79 0.62; Cl(l) 1.66 -1.63 1.91; Cl(l) 2.57 4.38 1.92; Cl(l) 4.87 1.93 1.95"}, "notes": ["On the clean face it relaxed to Co(CO)2* + 2 CO*."], "doubts": ["Some of these results are doubtful; see the notes after them."], "notes_on_the_results": {"doubts": ["Co(CO)4*, with the layer, moves an atom of the slab by about 1.26 Å, so it doesn't simply lie on the face as that was cut.", "Co(CO)4* has a pose 0.47 eV lower in rev-vdW-DF2 that counts as broken, though its Co–C distance is only 2.65 Å, so its energy depends on where a bond is taken to end.", "In rev-vdW-DF2 1 of 8 starts of Co(CO)4* didn't stay as they were. The lowest of those became Co(CO)3* + CO*, 0.47 eV below the given state, which may be short-lived.", "On PET-MAD 15 of 56 starts of Co(CO)4* broke up, so it may split where it reaches the slab, as most of those starts put it in a ready hole in the layer. Its state is only the lowest that stayed whole."]}, "run_times": ["a search for a fragment's layers with the learned potential PET-MAD (114 atoms): 3,923 s on 16 vCPUs (AMD EPYC).", "anneals by molecular dynamics, and relaxations with a learned potential, and not DFT (104 atoms): 164 s on one shared H100.", "relaxations with a learned potential, and not DFT, 2 runs (104 to 113 atoms): 1 to 4 s each on one shared H100.", "rev-vdW-DF2 relaxation of a slab in our DFT code, 13 runs (104 to 113 atoms): 70 to 1,311 s each on 16 vCPUs (AMD EPYC, Intel Xeon).", "rev-vdW-DF2 single point on a slab in our DFT code, with a search for lower electronic states, 5 runs (104 to 113 atoms): 26 to 1,212 s each on 16 vCPUs (AMD EPYC, Intel Xeon).", "a search for a fragment's poses with the learned potential PET-MAD (105 atoms): 2,610 s on 16 vCPUs (AMD EPYC).", "a search for a fragment's poses among spectators with the learned potential PET-MAD (113 atoms): 1,786 s on 16 vCPUs (Intel Xeon).", "r²SCAN+rVV10 single point on a slab in our DFT code, with a search for lower electronic states, 4 runs (104 to 113 atoms): 163 to 346 s each on 16 vCPUs (AMD EPYC, Intel Xeon).", "optB88-vdW single point on a slab in our DFT code, with a search for lower electronic states, 4 runs (104 to 113 atoms): 53 to 77 s each on 16 vCPUs (AMD EPYC).", "RPBE single point on a slab in our DFT code, with a search for lower electronic states, 4 runs (104 to 113 atoms): 44 to 64 s each on 16 vCPUs (AMD EPYC).", "rev-vdW-DF2 force constants of an adsorbate by finite differences in our DFT code, 2 runs (113 atoms): 851 to 1,403 s each on 16 vCPUs (Intel Xeon).", "rev-vdW-DF2 relaxation with a molecule's height held in our DFT code, with the learned potential PET-MAD choosing the steps, 2 runs (113 atoms): 410 to 752 s each on 16 vCPUs (AMD EPYC).", "rev-vdW-DF2 single point on a slab in our DFT code, with a search for lower electronic states (113 atoms): 312 s on 32 vCPUs (AMD EPYC)."]}